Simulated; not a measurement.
{"formula": "SiP2O7", "space_group": "P2_1/c", "property": "Seebeck coefficient against doping and temperature", "of": {"carriers": "electrons"}, "method": {"name": "Boltzmann equation at a constant relaxation time, on HSE06's bands with spin–orbit coupling, as our own script fitted them to its levels and r²SCAN's", "program": "The DFT code and BoltzTraP2 26.3.1", "known_error": "In our only tests with gaps over 1 eV in r²SCAN, on three oxides and TiCoSb, whose gaps reach 2.2 eV, it fell short of all 14 measured coefficients, typically by a third."}, "notes": ["BoltzTraP2 interpolated the bands from 211 k-points that symmetry leaves distinct, and misses further points near the edges by about 1 meV.", "Each mass is that of one parabolic band with as many electrons and the same conductivity or Seebeck coefficient.", "The values without an axis are for grains of all orientations side by side. In so low a symmetry the axes are the conductivity's principal ones, which are found anew at each doping and temperature.", "While one sign of carrier conducts, the coefficient depends on how the relaxation time changes with energy, and not on its length. The second set of values has scattering in proportion to the density of states, which in doped crystals missed measurements by more, nearly always falling short, and sometimes had the wrong sign.", "The highest power factor is sought among the dopings of 10¹⁷ to 10²¹ per cm³ that give the coefficient the carriers' own sign, and leave the Fermi level within 0.5 eV of the gap.", "Doping only moves the Fermi level in the static crystal's bands, which is crude at 10²¹ per cm³. Phonon drag and polarons are left out, and whether the crystal can be so doped or so heated isn't calculated.", "The remaining notes are on the crystal's structure and ground state.", "The gap in r²SCAN is typically 20 to 30% too narrow, by our tests."], "caution": "Some of these results are doubtful; see the notes after them.", "structure": {"cell": {"a": 4.307, "b": 7.156, "c": 6.294, "beta": 103.78}, "sites": [["Si", "2a", 0, 0, 0], ["P", "4e", 0.3871, 0.1117, 0.6833], ["O", "2d", 0.5, 0, 0.5], ["O", "4e", 0.1495, 0.5107, 0.2626], ["O", "4e", 0.2359, 0.207, 0.0913], ["O", "4e", 0.3102, 0.6433, 0.639]], "relaxed_in": "r²SCAN", "starting_structure": "a calculated one from the Materials Project"}, "values": {"net_doping_per_cm3": [1e+18, 1e+19, 1e+20, 1e+21], "seebeck_coefficient_microvolt_per_K": {"300 K": [-402, -212, -68, null], "600 K": [-493, -297, -124, null], "900 K": [-546, -350, -166, null]}, "seebeck_coefficient_with_scattering_by_density_of_states_microvolt_per_K": {"300 K": [-354, -169, -43, null], "600 K": [-444, -250, -86, null], "900 K": [-496, -300, -122, null]}, "seebeck_coefficient_by_axis_microvolt_per_K": {"best conducting": {"300 K": [-403, -212, -68, null], "600 K": [-494, -298, -125, null], "900 K": [-548, -352, -168, null]}, "second": {"300 K": [-403, -212, -68, null], "600 K": [-493, -297, -123, null], "900 K": [-546, -350, -166, null]}, "third": {"300 K": [-402, -211, -67, null], "600 K": [-492, -296, -122, null], "900 K": [-544, -347, -163, null]}}, "conductivity_over_relaxation_time_1e18_per_ohm_m_s": {"300 K": [0.057, 0.56, 5.4, null], "600 K": [0.055, 0.55, 5.3, null], "900 K": [0.053, 0.53, 5.2, null]}, "conductivity_over_relaxation_time_by_axis_1e18_per_ohm_m_s": {"best conducting": {"300 K": [0.066, 0.65, 6.3, null], "600 K": [0.064, 0.64, 6.2, null], "900 K": [0.063, 0.62, 6.1, null]}, "second": {"300 K": [0.053, 0.53, 5.1, null], "600 K": [0.052, 0.52, 5.0, null], "900 K": [0.05, 0.5, 4.9, null]}, "third": {"300 K": [0.05, 0.5, 4.8, null], "600 K": [0.049, 0.48, 4.6, null], "900 K": [0.047, 0.47, 4.5, null]}}, "fermi_level_above_the_conduction_band_bottom_eV": {"300 K": [-0.06, 0.01, 0.15, null], "600 K": [-0.17, -0.04, 0.14, null], "900 K": [-0.3, -0.12, 0.11, null]}, "conductivity_mass_in_electron_masses": {"300 K": [0.5, 0.5, 0.52, null], "600 K": [0.51, 0.52, 0.53, null], "900 K": [0.53, 0.53, 0.55, null]}, "seebeck_mass_in_electron_masses": {"300 K": [0.49, 0.49, 0.5, null], "600 K": [0.5, 0.5, 0.5, null], "900 K": [0.5, 0.5, 0.51, null]}, "highest_power_factor_over_relaxation_time_1e10_W_per_m_K2_s": {"300 K": 2.9, "600 K": 8.1, "900 K": 15}, "doping_at_that_power_factor_per_cm3": {"300 K": 3e+19, "600 K": 8e+19, "900 K": 2e+20}, "seebeck_coefficient_at_that_power_factor_microvolt_per_K": {"300 K": -129, "600 K": -136, "900 K": -135}, "gap_of_these_bands_eV": 7.5}, "ground_state": {"method": "r²SCAN", "program": "dft", "energy_above_hull_meV_per_atom": 63, "magnetic_order": "none"}, "notes_on_the_results": {"notes": ["The bands are r²SCAN's, corrected by a fit to HSE06's own levels at 41 k-points. Near the edges the fit misses a point that is left out of it by about 1 meV, on average.", "The bands have a gap of 7.50 eV, against a gap of 6.30 eV in r²SCAN with spin–orbit coupling.", "Within 0.3 eV of their bottom, the conduction bands have minima at Γ (one valley).", "A null Seebeck coefficient at one doping is where the Fermi level would lie over 0.5 eV beyond the gap, which wasn't calculated.", "The remaining notes are on the crystal's structure and ground state.", "The crystal lies 63 meV per atom above another structure of this formula, a measured one (COD 8103663) in space group P2_1/c too but with its atoms arranged differently."]}, "run_times": {"this_property": ["r²SCAN+SOC single point with band energies, 5 runs (20 atoms, 48 k-points): from 7 s (bands at 11 k-points) to 23 s (bands at 119 k-points) on 16 vCPUs (AMD EPYC), summing to 66 s.", "Gaussian-process model of a hybrid's correction to the bands, 3 runs: 1 s each on 4 vCPUs (AMD EPYC), summing to 3 s.", "HSE06+SOC single point with band energies, 2 runs (20 atoms, 24 k-points, light settings): 54 s (bands at 12 k-points) and 62 s (bands at 18 k-points) on 16 vCPUs (AMD EPYC).", "BoltzTraP2, band interpolation and Boltzmann transport (20 atoms, 9 bands, 211 irreducible k-points): 6 s on 4 vCPUs (AMD EPYC).", "BoltzTraP2, band interpolation and search for valleys (20 atoms, 9 bands, 211 irreducible k-points): 3 s on 4 vCPUs (AMD EPYC).", "Together these used 49 vCPU-minutes."]}}